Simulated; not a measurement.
{"formula": "RbK3Np2Te6", "space_group": "C2/m", "property": "magnetic ground state among collinear orders", "method": {"name": "r²SCAN+rVV10", "program": "dft", "known_error": "On compounds of Ce, Yb and the actinides in our tests, it told rightly whether a magnet has a net moment or is an antiferromagnet in 29 of 41, and gave moments to 30 of 43 that have no magnetic order."}, "notes": ["The moments are spins alone, and a site's is that within a sphere whose radius is about 0.4 of its atom's shortest bond.", "A label such as Te2 counts that element's sites, in the structure's order.", "The values with spin–orbit coupling rest on a further run, with no atom moved and the spins started along c. All the others leave it out. A small change in an actinide's spin doesn't show that the coupling matters little.", "A partly filled 5f shell has several states in r²SCAN, and a calculation can end in one that is up to 0.1 eV per atom above the lowest, with another gap and another ranking of the magnetic orders.", "The moments on neptunium are the spins alone, without the orbital moment, which opposes the spin and is usually as large or larger. The real moments on neptunium, and their order, may be quite different, or they may vanish.", "With moments on an open 5f shell, the gap in r²SCAN+rVV10 was typically one to two thirds of HSE06's in our tests, both without spin–orbit coupling, which may narrow them.", "With spin–orbit coupling a gap in r²SCAN+rVV10 is usually too narrow, so it needn't be nearer the real one than the gap without."], "caution": "Some of these results are doubtful; see the notes after them.", "structure": {"cell": {"a": 20.808, "b": 4.604, "c": 9.911, "beta": 104.35}, "sites": [["Rb", "2a", 0, 0, 0], ["K", "2c", 0, 0, 0.5], ["K", "4i", 0.3466, 0, 0.1637], ["Np", "4i", 0.3308, 0, 0.6643], ["Te", "4i", 0.1771, 0, 0.132], ["Te", "4i", 0.1764, 0, 0.5582], ["Te", "4i", 0.4754, 0, 0.7271]], "relaxed_in": "r²SCAN+rVV10", "starting_structure": "a calculated one from the Alexandria database"}, "values": {"magnetic_order": "antiferromagnetic", "kind_of_order_is_decided_in_this_method": true, "net_moment_μB_per_formula_unit": 0.0, "site_moments_μB": {"Np": [3.27, -3.27], "Te2": [0.05, -0.05], "Te3": [0.09, -0.09]}, "with_spin_orbit": {"sizes_of_spin_moments_μB": {"Np": 3.08}}, "without_it_on_the_same_k_points": {"sizes_of_spin_moments_μB": {"Np": 3.27}}, "list_of_orders": [{"order": "spins opposed in none of the Np–Np pairs at 4.59 Å, all at 8.34 Å and none at 8.57 Å", "energy_meV_per_magnetic_atom": -0.8}, {"order": "spins opposed in none of the Np–Np pairs at 4.59 Å, none at 8.34 Å and all at 8.57 Å", "energy_meV_per_magnetic_atom": -0.6}, {"order": "spins opposed in none of the Np–Np pairs at 4.59 Å, all at 8.34 Å and all at 8.57 Å", "energy_meV_per_magnetic_atom": -0.4}, {"order": "parallel spins", "energy_meV_per_magnetic_atom": 0}, {"order": "the ground state's order (spins opposed in 3/4 of the Np–Np pairs at 4.59 Å, none at 8.34 Å and half at 8.57 Å)", "energy_meV_per_magnetic_atom": 3.3}]}, "ground_state": {"method": "r²SCAN+rVV10", "program": "dft", "energy_above_hull_meV_per_atom": 55}, "notes_on_the_results": {"notes": ["By their coarse meshes of k-points, the list's energies can be several meV off.", "Spins are opposed in all of the Np–Np pairs at 4.60 Å and in half at 4.67 Å. The spins form (110) layers 1.5 to 3.0 Å apart, two up and two down.", "This is the lowest state found from 11 collinear starts. The list's distances and energies, per Np, are from rougher runs with fewer k-points, on the structure relaxed from parallel spins. With the two compared states relaxed and with the full k-points, this state lies 7.7 meV per Np below parallel spins. The order that is lowest in the list has no final run to set against this one, so the pattern of the opposed spins is in doubt. The list leaves out further states, from +2.2 up. In the list, the states at −0.8, −0.6, −0.4 and 0 are metals.", "This order ends lower than in the list, after a relaxation that strains the crystal by up to 1.5%.", "The ground state's band edges weren't searched for again with spin–orbit coupling, so its gap with that may be too wide."]}}